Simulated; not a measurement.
{"formula": "AgBS2", "space_group": "P2_1", "property": "elastic stiffness", "method": {"name": "r²SCAN, from the stresses under strains of about 1% with the atoms relaxed, at 0 K", "program": "dft", "known_error": "In our tests of r²SCAN on semiconductors and insulators without moments, the bulk modulus was typically 6% from the measured one (167 crystals), and the shear modulus 4%, mostly too high (57)."}, "notes": ["The constants are the independent ones, in Voigt's notation, with x along a and y in the plane of a and b.", "The first three moduli are a polycrystal's, as Hill's means of Reuss's and Voigt's bounds, and they give the sound speeds and the Debye temperature. The hydrostatic bulk modulus is a single crystal's, in the limit of zero pressure. The minimum conductivity is Cahill's estimate of what vibrations alone would carry in the same solid fully disordered, at high temperature, and isn't the crystal's.", "An elastically stable crystal can still have unstable vibrations.", "The remaining notes are on the crystal's structure and ground state.", "r²SCAN puts Cu's and Ag's filled d levels too high, so such a compound's gap is typically 0.6 to 1.1 eV too narrow, and can close."], "caution": "Some of these results are doubtful; see the notes after them.", "structure": {"cell": {"a": 4.269, "b": 4.854, "c": 7.511, "beta": 100.23}, "sites": [["Ag", "2a", 0.1778, 0, 0.1153], ["B", "2a", 0.102, 0.1016, 0.6133], ["S", "2a", 0.1599, 0.2962, 0.407], ["S", "2a", 0.2931, 0.2141, 0.8305]], "relaxed_in": "r²SCAN", "starting_structure": "a calculated one from the Alexandria database"}, "values": {"bulk_modulus_GPa": 35.4, "shear_modulus_GPa": 13.1, "young_modulus_GPa": 35.0, "poisson_ratio": 0.34, "elastically_stable": true, "elastic_constants_GPa": {"C11": 40.9, "C12": 26.9, "C13": 29.6, "C22": 34.1, "C23": 28.5, "C33": 111, "C44": 22.2, "C55": 10.6, "C66": 15.4, "C15": -2.7, "C25": 3.6, "C35": 0.2, "C46": -1.8}, "density_g_per_cm3": 3.96, "hydrostatic_bulk_modulus_GPa": 31.3, "bulk_modulus_bounds_GPa": [31.3, 39.5], "shear_modulus_bounds_GPa": [9.8, 16.4], "universal_anisotropy_index": 3.6, "bulk_over_shear_modulus": 2.71, "young_moduli_along_x_y_z_GPa": [16.3, 12.9, 84.2], "linear_compressibilities_along_x_y_z_per_TPa": [8.9, 22.0, 0.99], "longitudinal_sound_speed_km_per_s": 3.65, "transverse_sound_speed_km_per_s": 1.82, "mean_sound_speed_km_per_s": 2.04, "debye_temperature_K": 227, "minimum_lattice_thermal_conductivity_W_per_m_K": 0.57}, "ground_state": {"method": "r²SCAN", "program": "dft", "energy_above_hull_meV_per_atom": 72, "magnetic_order": "none"}, "notes_on_the_results": {"notes": ["The crystal is so anisotropic that its polycrystal's shear modulus, and what follows from that, is only a rough guide.", "The remaining notes are on the crystal's structure and ground state.", "The crystal lies 72 meV per atom above another structure of this formula, one built by analogy with a form of NaBS₂, in space group R3c."]}, "run_times": {"this_property": ["r²SCAN relaxation in a fixed cell for the elastic constants, 9 runs (8 atoms, 120 k-points): from 7 s (5 steps) to 21 s (6 steps) on 16 vCPUs, summing to 1.9 min."]}}